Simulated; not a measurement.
{"formula": "TlHCO2", "space_group": "Pnna", "property": "doping limits", "method": {"name": "r²SCAN supercells of the charged native defects, at one k-point, corrected for their size, and set against HSE06's band edges", "program": "VASP 6.6.1, with our DFT code for the band edges and the permittivity, and pydefect 0.10.1 for the correction", "known_error": "Where two crystals' limits differed by 0.75 eV or more, the one with the lower value had reached the higher measured carrier density in 26 of 26 p-type pairs, mostly against three oxides, and 36 of 47 n-type ones, and in wide gaps the limits can be too hopeful by 0.7 eV or more."}, "notes": ["A limit is the Fermi level at which the first of these native defects costs nothing, and says nothing of whether a dopant dissolves or is shallow.", "The remaining notes are on the crystal's structure and ground state.", "The gap in r²SCAN is typically 20 to 30% too narrow, by our tests.", "With spin–orbit coupling a gap in r²SCAN is usually too narrow, so it needn't be nearer the real one than the gap without."], "caution": "Some of these results are doubtful; see the notes after them.", "structure": {"cell": {"a": 6.759, "b": 7.926, "c": 5.814}, "sites": [["Tl", "4c", 0.25, 0, 0.2364], ["H", "4d", 0.6659, 0.25, 0.25], ["C", "4d", 0.8296, 0.25, 0.25], ["O", "8e", 0.0842, 0.6702, 0.592]], "relaxed_in": "r²SCAN", "starting_structure": "a calculated one from the Materials Project"}, "values": {"host_band_gap_eV": 4.41, "p_type_limit_above_valence_band_eV": 1.92, "n_type_limit_below_conduction_band_eV": 2.25, "growth_for_these_limits": "the one that needs the least gas"}, "ground_state": {"method": "r²SCAN", "program": "our DFT code", "energy_above_hull_meV_per_atom": 106, "magnetic_order": "none"}, "notes_on_the_results": {"notes": ["The limits are from vacancies of Tl, H, C and O; the vacancy of a whole HCO₂ ion; interstitial Tl, H, C and O; the antisites O on H, O on C, O on Tl, H on O, C on O, C on H, Tl on O and H on C. Net charges are in brackets, with any spin. With its electrons paired, each is taken at its usual charges, or, if it has none, at growing charges of both signs, up to one that is too great for it, and beyond 4 only as far as its ions' full charges lead. Unpaired electrons are tried where one of those states has a level for them. A listed state needn't be the defect's stable one anywhere in the gap, and at a high charge may include carriers that the host traps beside it. No molecular ion was calculated as an interstitial. The supercell has 80 atoms, and its images lie 11.6 Å apart. There, at one mean-value k-point, away from Γ, VASP relaxed 86 defect structures with PBEsol, and then, with r²SCAN, each defect's best at each charge that it held. A relaxation stops, often at its first step in the second functional, once it is predicted to gain under 4 meV more in the first or 8 meV in the second, and that gain is counted. One that runs out of steps may have up to 50 meV left. The size correction (after Kumagai and Oba) uses a static permittivity of 7 to 23 by axis.", "Aligned by the mean electrostatic potential, HSE06's valence-band top lies 0.42 eV below r²SCAN's, and its conduction-band bottom 0.26 eV above r²SCAN's, whose gap is 3.72 eV with the supercell's settings. These values leave out spin–orbit coupling, which narrows the ground state's gap by 0.26 eV. The chemical potentials are bounded by the crystal's competing phases, calculated in our DFT code with r²SCAN at 0 K, and by H₂ and O₂ at 1000 K and 1 bar, with free energies from CODATA and the NIST-JANAF tables. Any lower form of its own formula is ignored. These energies put the crystal 106 meV per atom above its competing phases of other formulas, so it is taken as level with them, which narrows the chemical potentials' range or fixes them. No growth is in equilibrium with so unstable a crystal. Its own atoms' chemical potentials are on average 0.11 eV higher than those that are used, and one element's may be many times that, which could shift a limit either way.", "p-type limit: 1.92 eV, counted from the valence-band top into the gap. With the Fermi level there, the HCO₂ vacancy (+) costs nothing. This is with chemical potentials, counted from the elements at 0 K, of −0.38 eV for Tl, −0.47 eV for H, 0.00 eV for C and −2.20 eV for O, in equilibrium with elemental C, solid H₂O from the Materials Project, solid Tl₂CO₃ from the Materials Project and solid TlHCO₃ (structure by analogy). By these energies the crystal can't form from H₂ and O₂ at 1000 K and 1 bar (−0.71 eV for H and −1.10 eV for O), so the growth that needs the least of those gases is taken, whether or not it is the best. For p-type doping it is usually the worst. The limit depends on how stable solid TlHCO₃ really is, for which only a predicted structure was used.", "In that growth, with the Fermi level at the valence-band top, the formation energies, in the order in which the donors would pin it, are −1.92 eV for the HCO₂ vacancy (+), −0.88 eV for interstitial H (+), −0.66 eV for interstitial Tl (+), −1.16 eV for the O vacancy (2+), −0.90 eV for interstitial Tl (2+, spin 1/2), −1.25 eV for interstitial Tl (3+), −0.32 eV for H on O (+), 1.59 eV for C on H (2+, spin 1/2), 1.88 eV for interstitial C (2+), 1.08 eV for O on H (+, spin 1), 1.32 eV for the O vacancy (+, spin 1/2), 4.64 eV for O on C (2+), 2.61 eV for C on H (+), 3.17 eV for interstitial C (+, spin 1/2), 3.48 eV for C on O (+, spin 1/2), 4.65 eV for O on Tl (+) and 4.65 eV for O on C (+, spin 1/2). For O on H (3+), O on C (4+), O on Tl (3+), C on O (2+), Tl on O (+) and Tl on O (3+) there is only a rough estimate from PBEsol, by which each would pin the Fermi level later. Around the HCO₂ vacancy (+), its 6 nearest Tl (at first 3.42 to 3.63 Å away) move by up to 0.3 Å outwards, its 4 nearest H (at first 3.66 to 3.96 Å away) move about 0.05 Å outwards, and its 2 nearest C (at first 4.12 Å away) move about 0.05 Å outwards, counted from where the ion's middle was.", "n-type limit: 2.25 eV, counted from the conduction-band bottom into the gap. With the Fermi level there, O on H (−) costs nothing. This is in the same growth. The limit depends on how stable solid TlHCO₃ really is, for which only a predicted structure was used.", "In that growth, with the Fermi level at the conduction-band bottom, the formation energies, in the order in which the acceptors would pin it, are −2.25 eV for O on H (−), −1.51 eV for the Tl vacancy (−), −1.48 eV for H on C (−), −2.25 eV for the C vacancy (2−), −2.12 eV for interstitial O (2−), −3.14 eV for O on Tl (3−), −0.65 eV for interstitial H (−), −0.57 eV for O on Tl (2−, spin 1/2), −0.06 eV for the H vacancy (−), 0.98 eV for C on O (2−), 0.50 eV for the C vacancy (−, spin 1/2), 0.75 eV for interstitial O (−, spin 1/2), 4.11 eV for O on C (2−), 2.07 eV for C on O (−, spin 1/2), 2.56 eV for O on Tl (−) and 6.12 eV for O on C (−, spin 1/2). For O on H (3−), a lower form of O on C (2−), O on C (4−), O on C (3−), Tl on O (−) and Tl on O (3−) there is only a rough estimate from PBEsol, by which each would pin the Fermi level later. O on H (−) has 1 C at 1.28 Å, where H had 1 C at 1.11 Å, and lies 0.9 Å off the site, and one O atom has moved 0.7 Å away from the defect's site.", "HSE06 often falls short in a gap this wide. DD-RSH-CAM, a hybrid whose exact exchange follows the crystal's screening in r²SCAN, puts the band edges 5.8 eV apart, by our DFT code and without spin–orbit coupling. In oxides that is often 0.5 eV or more too wide. With its edges in place of HSE06's, the same defects would give a p-type limit of 2.89 eV and an n-type limit of 2.70 eV. In our tests on four oxides and nitrides, published n-type limits lay within about 0.2 eV of DD-RSH-CAM's, and three p-type ones between the two hybrids'.", "C on O (4+) is left out, since it doesn't hold that charge here, and takes electrons from the valence band or from distant atoms. C on O (4−) is left out, since it doesn't hold that charge here, and gives electrons to the conduction band or to distant atoms. Whether a defect holds a charge was tested only in PBEsol or r²SCAN, so a state that is left out might be held with the Fermi level between r²SCAN's band edge and HSE06's.", "The remaining notes are on the crystal's structure and ground state.", "The crystal's relaxation began in space group Pna2_1 with 20 atoms in the primitive cell, and ended within 0.03 Å of the higher symmetry of space group Pnna."]}, "run_times": {"this_property": ["Our DFT code, r²SCAN single point, 2 runs (20 atoms): 9 s (36 k-points) and 17 s (120 k-points) on 4 vCPUs (AMD EPYC).", "Our DFT code, HSE06 single point (20 atoms, 24 k-points): 33 s on 16 vCPUs (AMD EPYC).", "Our DFT code, r²SCAN single point with band energies (20 atoms, 64 k-points, bands at 4 k-points): 13 s on 4 vCPUs (AMD EPYC).", "Our DFT code, r²SCAN DFPT Γ-point phonons, permittivity and Born charges with their ground state (20 atoms, 36 k-points, further k-points of its own for the field's response): 43 s on 16 vCPUs (AMD EPYC).", "pydefect, finite-size charge corrections, 121 runs: 2 to 8 s each on 4 vCPUs, summing to 5.7 min.", "Our DFT code, r²SCAN DFPT permittivity and Born charges with their ground state (20 atoms, 36 k-points, further k-points of its own for the field's response): 21 s on 16 vCPUs (AMD EPYC).", "Our DFT code, RPA@r²SCAN dielectric matrix at one q-point with its ground state (20 atoms, 2 k-points, 1,299 empty bands, 150 eV screening cutoff): 38 s on 16 vCPUs (Intel Xeon).", "Our DFT code, DD-RSH-CAM single point (20 atoms, 24 k-points): 68 s on 16 vCPUs (Intel Xeon).", "Its runs, timed or not, include those on the perfect crystal, and any on an element, but not those behind its hull of competing phases."]}}